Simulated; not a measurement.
{"formula": "Y2WO6", "space_group": "P2_12_12_1", "property": "point defect", "of": {"defect": "Cl on O's site", "site": ["O", "4a", 0.1831, 0.6374, 0.8194]}, "method": {"name": "HSE06 supercell at one k-point, with the atoms held where r²SCAN left them after a search in PBEsol, and corrected for its size", "program": "VASP 6.6.1, with our DFT code for the band gap and the permittivities, and pydefect 0.10.1 for the correction"}, "notes": ["Only the nearest neighbours are listed, so longer bonds may be left out.", "In such a compound of W, HSE06's gap may be too wide as well as too narrow, and the levels' depths err with it.", "The remaining notes are on the crystal's structure and ground state.", "A real form can lie above another if it is made at high pressure or temperature. DFT can also misrank two forms, as r²SCAN puts rutile above anatase, and hcp Co above bcc.", "In a wide-gap oxide of Ti, V, Nb, Ta, Mo or W, the gap in r²SCAN is typically 0 to 15% below the measured edge of absorption, by our tests."], "caution": "Some of these results are doubtful; see the notes after them.", "values": {"host_band_gap_eV": 4.99, "stable_charges": [1, 0], "transition_levels": [{"charges": "+1/0", "above_valence_band_eV": 3.79, "below_conduction_band_eV": 1.2}]}, "structure": {"cell": {"a": 5.22, "b": 9.049, "c": 9.905}, "sites": [["Y", "4a", 0.0196, 0.103, 0.4656], ["Y", "4a", 0.0369, 0.2195, 0.8719], ["W", "4a", 0.0392, 0.495, 0.3471], ["O", "4a", 0.0827, 0.8439, 0.0307], ["O", "4a", 0.1749, 0.9528, 0.2965], ["O", "4a", 0.1831, 0.6374, 0.8194], ["O", "4a", 0.1932, 0.6392, 0.2365], ["O", "4a", 0.2307, 0.1129, 0.0679], ["O", "4a", 0.2525, 0.4102, 0.9936]], "relaxed_in": "r²SCAN", "starting_structure": "a measured one from the Crystallography Open Database"}, "ground_state": {"method": "r²SCAN", "program": "our DFT code", "energy_above_hull_meV_per_atom": 16, "magnetic_order": "none"}, "notes_on_the_results": {"notes": ["Charges from +1 to −1 were calculated, in a supercell of 72 atoms whose images lie 10.4 Å apart. There, at one mean-value k-point, away from Γ, VASP relaxed eleven defect structures with PBEsol, and then, with r²SCAN, the best at each charge that the defect held. A relaxation stops, often at its first step in the second functional, once it is predicted to gain under 4 meV more in the first or 8 meV in the second, and that gain is counted. One that runs out of steps may have up to 50 meV left. The size correction (after Kumagai and Oba) uses a static permittivity of 16.9 to 19.6 by axis. Of three sites it is on the one that is lowest at a charge of +1, by 0.49 and 0.95 eV in PBEsol. Its other charges were started only there, and on another site its levels may differ. Of the six sites that O has, only three were calculated.", "VASP then ran HSE06 on two of the defect's structures and on the perfect cell, with the atoms held. Those are the states that were stable in r²SCAN or might become so, and the hybrid hasn't tested any other charge. The valence-band top is the perfect cell's highest level, moved by r²SCAN's step from its k-point to the true top, and the gap of 5.0 eV is HSE06's by our DFT code. These values leave out spin–orbit coupling, which narrows the ground state's gap by 0.08 eV.", "As the Fermi level rises through the gap, the defect's charge goes from +1 to 0. (+1/0) lies 3.79 eV above the valence-band top and 1.20 eV below the conduction-band bottom. No negative state was found to be stable in the gap.", "Counting from the valence-band top, the study from r²SCAN's energies, in the same gap, has (+1/0) at 3.94 eV.", "At a charge of +1, it has 1 W at 2.52 Å, 3 Y at 2.57 to 2.91 Å and 4 O at 2.72 to 3.05 Å, where O had 1 W at 1.90 Å, 2 Y at 2.34 to 2.40 Å and 4 O at 2.57 to 2.85 Å, and lies 0.4 Å off the site. At a charge of 0, with one unpaired electron and 80% of the atoms' spin on one W, it has 1 W at 2.49 Å, 3 Y at 2.55 to 2.91 Å and 3 O at 2.73 to 2.97 Å, where O had 1 W at 1.90 Å, 2 Y at 2.34 to 2.40 Å and 3 O at 2.57 to 2.85 Å, and lies 0.5 Å off the site.", "At a charge of −1 the extra electrons spread widely from each of the search's usual starting structures that settled in PBEsol, whose conduction band lies too low. So three distorted starting structures were relaxed again at a k-point where that band lies 0.07 eV higher. None gave a settled structure with those electrons localised in the gap. A DX centre isn't ruled out.", "The remaining notes are on the crystal's structure and ground state.", "The crystal lies 16 meV per atom above another structure of this formula, one from the Materials Project in space group P2/c."], "on_the_method": {"known_error": "Twenty donors' levels were 0.13 eV from measured ones on average, but the eight deeper than 0.1 eV were 0.3 off and the worst 1.2."}}, "run_times": {"this_property": ["Our DFT code, r²SCAN single point (36 atoms, 24 k-points): 27 s on 4 vCPUs (AMD EPYC).", "Our DFT code, HSE06 single point with band energies (36 atoms, 12 k-points, bands at 3 k-points): 3.7 min on 16 vCPUs (AMD EPYC).", "Our DFT code, r²SCAN single point with band energies (36 atoms, 54 k-points, bands at 4 k-points): 15 s on 16 vCPUs (AMD EPYC).", "Our DFT code, r²SCAN DFPT Γ-point phonons, permittivity and Born charges with their ground state (36 atoms, 24 k-points, further k-points of its own for the field's response): 2.8 min on 16 vCPUs (AMD EPYC).", "pydefect, finite-size charge corrections, 12 runs: 2 to 3 s each on 4 vCPUs, summing to 27 s.", "Its runs, timed or not, include those on the perfect crystal, and the semilocal search for the defect's structures."]}}